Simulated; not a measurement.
{"formula": "FeSn(BO3)2", "space_group": "P-1", "property": "magnetic ground state among collinear orders", "method": {"name": "r²SCAN+U (U = 2.5 eV on Fe)", "program": "dft", "known_error": "On oxides and halides with a U in our tests, it told rightly whether a magnet has a net moment or is an antiferromagnet in 158 of 184, missed measured ordered moments by 0.3 μB on average, and gave an order to 10 of 11 that really have none. Its competing phases and elements may have used one too. Put on one zero, their energies agreed within 0.13 meV per atom in nine of ten, but about one magnetic run in fifty ended in another state."}, "notes": ["The moments are spins alone, and a site's is that within a sphere whose radius is about 0.4 of its atom's shortest bond.", "The values with spin–orbit coupling rest on a further run, with no atom moved and the spins started along c. All the others leave it out.", "The crystal's structure is within 0.1 Å of space group R-3.", "In our tests on oxides, the gap in r²SCAN with a U missed measured ones by 0.5 eV on average, and was about as often too wide as too narrow.", "With a U, an order of the d orbitals can distort a crystal far more than it really does."], "caution": "Some of these results are doubtful; see the notes after them.", "values": {"magnetic_order": "antiferromagnetic", "kind_of_order_is_decided_in_this_method": true, "net_moment_μB_per_formula_unit": 0.0, "site_moments_μB": {"Fe": [3.52, -3.52]}, "with_spin_orbit": {"sizes_of_spin_moments_μB": {"Fe": 3.52}}, "without_it_on_the_same_k_points": {"sizes_of_spin_moments_μB": {"Fe": 3.52}}, "list_of_orders": [{"order": "the ground state's order (spins opposed in none of the Fe–Fe pairs at 4.73 Å, all at 4.75 Å and 2/3 at 5.75 Å)", "energy_meV_per_magnetic_atom": -0.8}, {"order": "spins opposed in none of the Fe–Fe pairs at 4.73 Å, all at 4.75 Å and 1/3 at 5.75 Å", "energy_meV_per_magnetic_atom": -0.5}, {"order": "spins opposed in all of the Fe–Fe pairs at 4.73 Å, half at 4.75 Å and 1/3 at 5.75 Å", "energy_meV_per_magnetic_atom": -0.5}, {"order": "spins opposed in all of the Fe–Fe pairs at 4.73 Å, half at 4.75 Å and 2/3 at 5.75 Å", "energy_meV_per_magnetic_atom": -0.3}, {"order": "parallel spins", "energy_meV_per_magnetic_atom": 0}]}, "structure": {"cell": {"a": 4.731, "b": 4.749, "c": 5.739, "alpha": 90.47, "beta": 113.99, "gamma": 119.7}, "sites": [["Fe", "1a", 0, 0, 0], ["Sn", "1g", 0, 0.5, 0.5], ["B", "2i", 0.4921, 0.2462, 0.7396], ["O", "2i", 0.2072, 0.9544, 0.742], ["O", "2i", 0.2133, 0.7464, 0.2599], ["O", "2i", 0.4835, 0.5314, 0.7401]], "relaxed_in": "r²SCAN+U (U = 2.5 eV on Fe)", "starting_structure": "a calculated one, made by putting other elements into a structure from the Materials Project or the Crystallography Open Database and relaxing it with the learned potential PET-OMat"}, "ground_state": {"method": "r²SCAN+U", "program": "dft", "energy_above_hull_meV_per_atom": 0}, "notes_on_the_results": {"notes": ["By their coarse meshes of k-points, the list's energies can be several meV off.", "The lowest orders that were compared lie within 1 meV per magnetic atom of each other, so in this method the crystal would order only below about 10 K, if at all, unless other pairs of spins couple more strongly.", "The crystal's relaxation began in space group R-3 with 10 atoms in the primitive cell, and didn't keep that symmetry.", "Spins are parallel out to 4.73 Å, and opposed in all of the Fe–Fe pairs at 4.75 Å and in 2/3 at 5.75 Å. The spins form alternating (0 1 −1) layers, 3.6 Å apart.", "This is the lowest state found from nine collinear starts. The list's distances and energies, per Fe, are from rougher runs with fewer k-points, on the structure relaxed from parallel spins. With the full k-points, and relaxed only where that promised a gain, this state lies 0.8 meV per Fe below parallel spins. Relaxing this order promised next to no gain, so its structure is the one to which the parallel start relaxed. The list leaves out further states, from −0.2 up.", "The electrons with a U may settle in several states, and this is the lowest that a search found in this cell. The orbitals with a U have less symmetry than the starting structure, and the atoms were free to follow. A run that starts from free atoms' orbitals, with high parallel spins, ends instead in a metal. That lies 85 meV per atom above the lowest state that a search of the orbitals finds, with both on a starting guess that a learned potential had relaxed and DFT hadn't."]}}